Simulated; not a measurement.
{"formula": "Li2FeSiO4", "space_group": "P2_1/c", "property": "magnetic ground state among collinear orders", "method": {"name": "r²SCAN+U (U = 2.5 eV on Fe)", "program": "dft", "known_error": "On oxides and halides with a U in our tests, it told rightly whether a magnet has a net moment or is an antiferromagnet in 158 of 184, missed measured ordered moments by 0.3 μB on average, and gave an order to 10 of 11 that really have none. Its competing phases and elements may have used any of our builds. Put on one zero, their energies agreed within 0.13 meV per atom in nine of ten, but about one magnetic run in fifty ended in another state."}, "notes": ["The moments are spins alone, and a site's is that within a sphere whose radius is about 0.4 of its atom's shortest bond.", "A label such as O1 counts that element's sites, in the structure's order.", "In our tests on oxides, the gap in r²SCAN with a U missed measured ones by 0.5 eV on average, and was about as often too wide as too narrow."], "caution": "Some of these results are doubtful; see the notes after them.", "structure": {"cell": {"a": 8.213, "b": 5.013, "c": 10.598, "beta": 130.09}, "sites": [["Li", "4e", 0.0016, 0.1921, 0.0863], ["Li", "4e", 0.4949, 0.2083, 0.3286], ["Fe", "4e", 0.2497, 0.2001, 0.4608], ["Si", "4e", 0.2493, 0.6914, 0.2913], ["O", "4e", 0.0333, 0.7016, 0.6132], ["O", "4e", 0.2481, 0.7154, 0.9388], ["O", "4e", 0.252, 0.1346, 0.7857], ["O", "4e", 0.4582, 0.6897, 0.8222]], "relaxed_in": "r²SCAN+U (U = 2.5 eV on Fe)", "starting_structure": "a calculated one from the Materials Project"}, "values": {"magnetic_order": "antiferromagnetic", "kind_of_order_is_decided_in_this_method": true, "net_moment_μB_per_formula_unit": 0.0, "site_moments_μB": {"Fe": [3.33, -3.33], "O1": [0.04, -0.04], "O3": [0.03, -0.03], "O4": [0.04, -0.04]}, "list_of_orders": [{"order": "the ground state's order (spins opposed in none of the Fe–Fe pairs at 4.15 Å, half at 4.41 Å and all at 5.09 Å)", "energy_meV_per_magnetic_atom": -5.0}, {"order": "spins opposed in none of the Fe–Fe pairs at 4.15 Å, half at 4.41 Å and none at 5.09 Å", "energy_meV_per_magnetic_atom": -4.9}, {"order": "spins opposed in all of the Fe–Fe pairs at 4.15 Å, half at 4.41 Å and all at 5.09 Å", "energy_meV_per_magnetic_atom": -4.5}, {"order": "spins opposed in all of the Fe–Fe pairs at 4.15 Å, half at 4.41 Å and none at 5.09 Å", "energy_meV_per_magnetic_atom": -4.4}, {"order": "parallel spins", "energy_meV_per_magnetic_atom": 0}]}, "ground_state": {"method": "r²SCAN+U", "program": "dft", "energy_above_hull_meV_per_atom": 0}, "notes_on_the_results": {"notes": ["By their coarse meshes of k-points, the list's energies can be several meV off.", "The lowest calculated mixture of competing phases rests on the fitted energy of Fe, with which that metal's compounds are usually off by 0.1 eV for each of its atoms, and seldom by over 0.3. Alloys and other metal-rich compounds of Fe are left out in r²SCAN+U, and one of them might lower the mixture.", "Spins are parallel out to 4.15 Å, and opposed in half of the Fe–Fe pairs at 4.41 Å and in all at 4.71 Å.", "This is the lowest state found from 14 collinear starts. The list's distances and energies, per Fe, are from rougher runs with fewer k-points, on the structure relaxed from parallel spins. With the full k-points, and relaxed only where that promised a gain, this state lies 5.0 meV per Fe below parallel spins. Relaxing this order promised next to no gain, so its structure is the one to which the parallel start relaxed. The list leaves out further states, from −1.8 up.", "The electrons with a U may settle in several states, and this is the lowest that a search found in this cell."]}}